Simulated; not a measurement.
{"formula": "MgZn2Ga3", "space_group": "R-3m", "property": "Bader charges", "method": {"name": "r²SCAN, with Bader's analysis of the density", "program": "our DFT code", "known_error": "In our tests on over 100 crystals, our DFT code's and VASP's mean charges of an element differed by 0.01 e in the median, and by about 0.3 e at most, in perchlorates, where our DFT code's match a calculation with all the electrons."}, "notes": ["A Bader charge is not an oxidation state: in a salt it's usually smaller, and in an alloy it also counts how the atoms share the space.", "Our own script averages the atoms' charges, and gives any maximum of the density on a bond between two like atoms of a non-metal or metalloid to those atoms.", "Electrons between the atoms, as in an electride, count as an atom's unless the density has a maximum there."], "caution": "The crystal's structure or ground state is in some doubt; see the notes after the results.", "values": {"mean_charges_e": {"Mg": 1.56, "Zn": 0.0, "Ga": -0.52}, "mean_basin_volumes_Å3": {"Mg": 6.8, "Zn": 15.6, "Ga": 22.1}}, "structure": {"cell": {"a": 5.424, "c": 24.568}, "sites": [["Mg", "6c", 0, 0, 0.1953], ["Zn", "3a", 0, 0, 0], ["Zn", "9e", 0.5, 0, 0], ["Ga", "18h", 0.1651, 0.8349, 0.5721]], "relaxed_in": "r²SCAN", "starting_structure": "a calculated one from the Alexandria database"}, "ground_state": {"method": "r²SCAN", "program": "our DFT code", "energy_above_hull_meV_per_atom": 95, "magnetic_order": "none"}, "notes_on_the_results": {"notes": ["The remaining notes are on the crystal's structure and ground state.", "The crystal's relaxation moved far from the starting structure."]}, "run_times": {"this_property": ["Our DFT code, r²SCAN single point with Bader charges (12 atoms, 500 k-points): 26 s on 4 vCPUs (AMD EPYC)."]}}